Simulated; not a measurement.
{"film": "amorphous In–Ga–Zn oxide (In:Ga:Zn = 2:1:1)", "defect": "one N in place of an O", "series": "N atoms in place of O in amorphous In–Ga–Zn oxide (In:Ga:Zn = 2:1:1), from site to site", "method": "Plane-wave PAW DFT in our DFT code, at the one k-point (¼, ¼, ¼) and at the film's own fixed lattice. r²SCAN found the structures, with the middle of a smooth cutoff at 330 eV in the searches and then at 540 eV. HSE06, DD-PBE0 and HISS are single points at those structures, at 510 eV. DD-PBE0 has 1/ε∞ = 0.267 of exact exchange, by the film's calculated ε∞, and HISS is a double range-separated hybrid. An even number of electrons was relaxed without spin, and then tested for a lower magnetic state in r²SCAN, but not in the hybrids. \"HSE06, relaxed\" is no single point, but has each structure converged again in HSE06. At each charge DFT relaxed starting structures about the site. Where a first round of those gave a form of the wanted sort, with an even number of electrons, a learned potential proposed more. The lowest form of that sort was taken, which needn't be the lowest in the cell. Where hops were searched, it then settled, step by step, into any lower minimum that it reaches with its charge kept, either over less than 0.2 eV or, if that minimum is no hop away, by a way no higher than its lowest hop. The film wasn't annealed about it. At −1 it's the ion N³⁻ at the chosen O's site, or within 2.5 Å of it. At 0 that N has one hole, and at +1 it's bonded to a neighbouring O, wherever the two then lie. A lone N with two holes, or one that is bonded to several O, wasn't searched. A single hole counts as trapped if two atoms have at least 0.45 of its spin in r²SCAN, by Hirshfeld's moments. r²SCAN tends to spread a hole, and to distort the film too little about it. It may find none where a hybrid would, and the hybrids' single points may bind one too weakly. That, or a missed form, would make the correlation energy U too low. A formation energy has the Fermi level at the same method's conduction edge, counts N from ½N₂ and O from ½O₂ at rest, and has Kumagai and Oba's correction for a charge's images. A level (q/q′) is the Fermi level at which those charges' lowest forms tie. Unless they say otherwise, levels are counted from the same method's conduction edge in the perfect cell, with its atoms at rest, so a positive one is in the band. The valence edge is that cell's highest filled level, and a level under it means that the holes would rather be in the band. Two charges' forms may lie at different places, and what is calculated from both then includes the energy of that move. The edges are from a 2×2×2 mesh through Γ. Electrons that spread over more than a quarter of the atoms are the band's, and give no value. Atoms' charges and spins, lengths and harmonic wavenumbers are r²SCAN's, the last with all but the defect's own atoms held. A free energy adds the ideal gases, those atoms' modes and an O₂'s spin states, less the chosen O's three modes for each O of the film that those atoms include or replace, and no other change in the film's vibrations or edges. To see whether the glass itself had relaxed, each of r²SCAN's forms was undone and relaxed, which can miss a gain. A form one hop away wasn't, and may include one. It's the end of a hop that was recorded, and others may end lower. In, Ga and Zn count as bonded to O, F or N within 2.65, 2.35 and 2.5 Å, and to Cl within 0.35 more. Two anions are bonded within 2.1 Å, or 2.3 with Cl. A metal's count of O leaves out an added O₂. Its bond to O is broken or made if it passes that length by 0.15 Å on both sides. Coordinates are in Å from the middle of the defect's anions, or from the O that has most of a lone hole, as are a form's distances to the chosen site and to other forms. The film's change leaves out any atom that is added or taken out, with its bonds.", "film's_making": "The film is modelled by 8 cubic, periodic and stoichiometric cells of 171 atoms, with no surface and no hydrogen of their own. A learned potential cooled each from a melt, at 10 K/ps from 1,900 to 700 K, at no pressure. r²SCAN relaxed the cells to zero pressure, though a cube keeps a shear stress of about 1 GPa, and aged them: it put a vacancy (neutral, and +2) or a proton at each O, or a hydride beside each metal atom, relaxed, undid that and relaxed again, and kept any form that was over 0.04 eV lower with no O–O or metal–metal bond. A wider search can still find lower ones. A sputtered or ALD film isn't made so, and its structure may differ.", "known_errors": "At 30 sites of ten such defects in three compositions, r²SCAN's search was repeated with up to twice the starts and other random shakes. Of their 55 forms, 51 kept their energy within 0.05 eV. The other four differed by 0.3 to 0.5 eV (20 to 35% of r²SCAN's mean gap), two each way, so a search can miss a lower form. In cells four times as large, relaxed again in r²SCAN at the lower cutoff and with no new search, 55 formation energies moved by 0.13 eV, and 39 levels by 0.12 (root mean squares; both about 9% of that gap). Those of charged added O, of two holes and of two trapped electrons moved by up to 0.5. At the same structures, 16 r²SCAN levels differed in VASP by 0.04 eV, and 47 formation energies by 0.08 (root mean squares; 3 and 6% of that gap). From each method's conduction edge, 27 two-electron levels of added O, and of N, F or Cl in an O's place, lay on average 0.60 eV higher in r²SCAN than in the RPA with G₀W₀'s edge, and 0.42 higher in HSE06 (20 and 14% of G₀W₀'s gap). DD-PBE0's and HISS's differed from the RPA's by 2 and 4% of it (root mean squares).", "lab_check": "No energy or level of this defect in an amorphous film was compared with a measurement, so those and their trends with composition are unchecked. In crystals, the enthalpies of making Zn₃N₂, GaN and InN from their metals' oxides and N₂, with O₂ given off, were compared with measured ones, at 298 K and with r²SCAN's harmonic modes. HSE06's were 8% too low (0.39 eV for each N; a root mean square), which misses our bar of 0.2 eV, DD-PBE0's 8%, r²SCAN's 6% and HISS's 3%. HSE06's changes between metals were off by 22% of the measured changes, within our bar of 50%. In crystalline ZnO, the (0/−1) level's depth under the conduction edge was compared with a measured optical threshold. HSE06's was 45% too shallow (0.95 eV), which misses our bar of 0.3 eV, r²SCAN's 72%, DD-PBE0's 30% and HISS's 27%, though a threshold can overstate a level's depth. There HSE06 puts most of the neutral form's hole on N, as is observed. The level's change between oxides is unchecked. HSE06's gap of amorphous InGaZnO₄ is 21% under measured ones, and DD-PBE0's and HISS's are 8 to 9% over.", "cell": {"atoms": "In36 Ga18 Zn18 O99", "side_Å": 13.11, "film's_density_g/cm³": 6.1}, "site": "cell 7, site 90 (InGa2), an O that was chosen at random, apart from its cell's others", "that_O_in_the_perfect_film": {"its_metals_(and_how_many_O_each_has)": "Ga at 1.86 Å (4 O), Ga at 1.90 Å (4 O), In at 2.05 Å (5 O)", "Bader_charge_e": -1.3, "electron's_potential_energy_over_the_mean_at_O_eV": -0.27, "atoms_within_3.5_Å_of_it_xyz": "O 0.00 0.00 0.00; Ga -1.24 0.05 1.39; Ga 0.60 -1.58 -0.86; In 1.25 1.53 -0.54; O 1.39 -2.37 0.61; O -2.78 -0.48 0.40; O -1.34 2.39 -0.80; O 1.18 -0.90 -2.46; O -0.71 -1.17 2.59; O -0.84 -2.56 -1.41; O -1.63 1.79 1.95; O 2.89 1.08 0.81; Zn -2.87 1.26 -0.78; Zn -2.56 -1.54 -1.42; O -2.52 0.12 -2.27"}, "cell's_gap_eV": {"r²SCAN": 1.35, "HSE06": 2.47, "DD-PBE0": 3.33, "HISS": 3.39, "HSE06, relaxed": 2.51}, "calculated_static_permittivity_in_the_correction": 13.8, "charges": [{"charge": "+1", "starting_structures": "33", "it_is": "N bonded to an O", "bonds": ["O–N at 1.541 Å"], "its_anions": [{"atom": "O", "its_metals_(and_how_many_O_each_has)": "Ga at 1.94 Å (4 O), Zn at 2.00 Å (4 O), In at 2.32 Å (6 O)", "Bader_charge_e": -0.94}, {"atom": "N", "its_metals_(and_how_many_O_each_has)": "Ga at 1.91 Å (3 O), In at 2.05 Å (4 O)", "Bader_charge_e": -0.83}], "from_the_chosen_site_Å": 1.74, "film's_change": {"furthest_move": "Ga by 0.86 Å", "move_over_0.5_Å": "1 Ga and 1 In", "bonds_made": "1 In–O and 1 Ga–O"}, "atoms_within_3.5_Å_xyz": "O -0.39 0.65 -0.15; N 0.39 -0.65 0.15; Zn -2.16 -0.28 -0.30; Ga -0.37 -1.21 1.81; In 2.35 -0.07 -0.03; Ga 0.11 1.84 -1.60; In -0.14 2.22 1.54; O -0.83 0.46 2.54; O -1.66 -1.32 -1.79; O -1.92 -1.93 0.91; O 1.93 1.88 1.15; O 1.92 1.59 -1.58; O 0.15 3.31 -0.47; Zn -1.58 -2.98 -0.91", "its_own_atoms'_wavenumbers_cm⁻¹": [761, 732, 523, 425, 377, 280], "highest_filled_Kohn–Sham_level,_where_it's_over_the_valence_edge_and_lies_at_the_defect,_from_the_conduction_edge_eV": {"r²SCAN": -0.77, "HSE06": -1.72, "DD-PBE0": -2.57, "HISS": -2.6, "HSE06, relaxed": -1.67}, "formation_energy_eV": {"r²SCAN": 5.4, "HSE06": 5.51, "DD-PBE0": 5.91, "HISS": 6.18, "HSE06, relaxed": 5.52}, "of_which_the_images'_correction_in_r²SCAN_eV": 0.07, "to_add_for_a_free_energy_eV": {"against": "1 bar of N₂ and 0.2 bar of O₂", "100 °C": -0.06}}, {"charge": "0", "starting_structures": "6, of which 1 shared their charge with a band, or had no bond to hold it", "its_anions": [{"atom": "N", "its_metals_(and_how_many_O_each_has)": "Ga at 1.91 Å (3 O), Ga at 1.94 Å (3 O), In at 2.08 Å (4 O)", "Bader_charge_e": -1.14, "spin": 0.79}], "atoms_with_at_least_0.1_of_the_hole's_spin": [{"atom": "N", "its_metals_(and_how_many_O_each_has)": "Ga at 1.91 Å (3 O), Ga at 1.94 Å (3 O), In at 2.08 Å (4 O)", "Bader_charge_e": -1.14, "spin": 0.79, "is_the_defect's_own_atom": true}], "from_the_chosen_site_Å": 0.02, "film's_change": {"furthest_move": "O by 0.11 Å"}, "atoms_within_3.5_Å_xyz": "N 0.00 0.00 0.00; Ga -1.30 0.06 1.40; Ga 0.57 -1.60 -0.93; In 1.30 1.54 -0.52; O 1.36 -2.33 0.58; O -1.37 2.36 -0.80; O -2.83 -0.49 0.39; O -0.74 -1.17 2.60; O 1.19 -0.98 -2.54; O -0.88 -2.59 -1.47; O -1.68 1.80 1.97; O 2.94 1.09 0.81; Zn -2.91 1.25 -0.78; Zn -2.60 -1.56 -1.43; O -2.52 0.11 -2.27", "formation_energy_eV": {"r²SCAN": 4.32, "HSE06": 4.37, "DD-PBE0": 4.37, "HISS": 4.42, "HSE06, relaxed": 4.37}}, {"charge": "−1", "starting_structures": "22", "it_is": "a nitride ion", "its_anions": [{"atom": "N", "its_metals_(and_how_many_O_each_has)": "Ga at 1.84 Å (3 O), Ga at 1.87 Å (3 O), In at 2.02 Å (4 O)", "Bader_charge_e": -1.58}], "from_the_chosen_site_Å": 0.3, "film's_change": {"furthest_move": "O by 0.58 Å", "move_over_0.5_Å": "3 O", "bonds_broken": "1 In–O", "bonds_made": "1 Zn–O"}, "atoms_within_3.5_Å_xyz": "N 0.00 0.00 0.00; Ga -1.03 -0.13 1.52; Ga 0.68 -1.59 -0.69; In 1.48 1.35 -0.30; O -2.67 -0.65 0.61; Zn -2.58 1.13 -0.57; O 1.52 -2.46 0.75; O 1.39 -1.25 -2.38; O -0.69 -2.70 -1.27; O -1.49 1.57 2.19; O -1.49 2.67 -0.68; O -0.61 -1.35 2.79; Zn -2.41 -1.68 -1.20; O -2.42 -0.02 -2.08; O 3.13 1.01 1.03", "its_own_atoms'_wavenumbers_cm⁻¹": [782, 670, 303], "highest_filled_Kohn–Sham_level,_where_it's_over_the_valence_edge_and_lies_at_the_defect,_from_the_conduction_edge_eV": {"r²SCAN": -0.32, "HSE06": -1.17, "DD-PBE0": -2.0, "HISS": -1.94, "HSE06, relaxed": -1.16}, "formation_energy_eV": {"r²SCAN": 4.32, "HSE06": 4.12, "DD-PBE0": 3.78, "HISS": 3.95, "HSE06, relaxed": 4.06}, "of_which_the_images'_correction_in_r²SCAN_eV": 0.13, "to_add_for_a_free_energy_eV": {"against": "1 bar of N₂ and 0.2 bar of O₂", "100 °C": -0.05}}], "between_the_charges'_forms_in_r²SCAN_Å": {"+1 and 0": 1.8, "+1 and −1": 1.5, "0 and −1": 0.3}, "levels_from_the_conduction_edge_eV": {"(+1/−1)": {"r²SCAN": -0.54, "HSE06": -0.69, "DD-PBE0": -1.06, "HISS": -1.12, "HSE06, relaxed": -0.73}, "(+1/0)": {"r²SCAN": -1.08, "HSE06": -1.14, "DD-PBE0": -1.54, "HISS": -1.76, "HSE06, relaxed": -1.15}, "(0/−1)": {"r²SCAN": 0.0, "HSE06": -0.24, "DD-PBE0": -0.59, "HISS": -0.47, "HSE06, relaxed": -0.31}}, "those_levels_over_the_valence_edge_eV": {"(+1/−1)": {"r²SCAN": 0.81, "HSE06": 1.78, "DD-PBE0": 2.26, "HISS": 2.27, "HSE06, relaxed": 1.78}, "(+1/0)": {"r²SCAN": 0.27, "HSE06": 1.33, "DD-PBE0": 1.79, "HISS": 1.63, "HSE06, relaxed": 1.36}, "(0/−1)": {"r²SCAN": 1.35, "HSE06": 2.22, "DD-PBE0": 2.74, "HISS": 2.92, "HSE06, relaxed": 2.2}}, "correlation_energy_U,_the_second_electron's_level_less_the_first's_eV": {"r²SCAN": 1.08, "HSE06": 0.9, "DD-PBE0": 0.95, "HISS": 1.29, "HSE06, relaxed": 0.84}, "stablest_of_these_charges_at_the_conduction_edge,_before_any_hop": {"r²SCAN": "0", "HSE06": "−1", "DD-PBE0": "−1", "HISS": "−1", "HSE06, relaxed": "−1"}, "those_methods_agree_on_it": false, "formation_energy_of_this_site's_bare_vacancy,_before_any_settling_elsewhere,_by_charge_eV": {"+2": {"r²SCAN": 2.97, "HSE06": 3.28, "DD-PBE0": 4.07, "HISS": 4.56, "HSE06, relaxed": 3.32}, "0": {"r²SCAN": 3.51, "HSE06": 3.32, "DD-PBE0": 3.37, "HISS": 3.81, "HSE06, relaxed": 3.31}}, "energy_of_filling_it_from_½N₂,_with_electrons_at_the_conduction_edge_eV": {"from charge 0 to −1": {"r²SCAN": 0.81, "HSE06": 0.8, "DD-PBE0": 0.41, "HISS": 0.13, "HSE06, relaxed": 0.75}, "from charge +2 to −1": {"r²SCAN": 1.35, "HSE06": 0.84, "DD-PBE0": -0.3, "HISS": -0.61, "HSE06, relaxed": 0.74}}, "note_on_the_runs": "A run of rough relaxations has up to four, with the time of all and the steps of the longest.", "run_times": ["rough r²SCAN relaxations of a search, in our DFT code, 24 runs (171 atoms): 76 to 1,259 s each on 4 vCPUs (AMD EPYC, Intel Xeon).", "relaxations with a learned potential, and not DFT, 2 runs (171 atoms): 6 to 7 s each on one shared H100.", "r²SCAN relaxation and single point, in our DFT code, 4 runs (171 atoms): 284 to 820 s each on 8 vCPUs (Intel Xeon).", "single points in HSE06, DD-PBE0, HISS, with the search for lower states, in our DFT code, 3 runs (171 atoms): 50 to 101 s each on one H100.", "HSE06 relaxation and single point, in our DFT code, 3 runs (171 atoms): 25 to 48 s each on one H100.", "r²SCAN force constants by finite differences, in our DFT code, 3 runs (171 atoms): 172 to 1,672 s each on 8 vCPUs (AMD EPYC, Intel Xeon).", "the molecule N₂ in each method, with its modes, in our DFT code (2 atoms): 489 s on 8 vCPUs (Intel Xeon).", "the molecule O₂ in each method, in our DFT code (2 atoms): 291 s on 8 vCPUs (AMD EPYC).", "rough r²SCAN relaxations of a search, in our DFT code (171 atoms): 77 s on 8 vCPUs (AMD EPYC).", "r²SCAN relaxation and single point, in our DFT code (171 atoms): 12 s on one H200.", "single points in HSE06, DD-PBE0, HISS, with the search for lower states, in our DFT code (171 atoms): 38 s on one H200.", "HSE06 relaxation and single point, in our DFT code (171 atoms): 22 s on one H200.", "single points in r²SCAN, HSE06, DD-PBE0, HISS, with the search for lower states, in our DFT code (171 atoms): 121 s on one H200.", "single points in HSE06, with the search for lower states, in our DFT code (171 atoms): 41 s on one H200."]}